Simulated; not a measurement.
{"formula": "C14H14AgN5O2", "space_group": "P2/c", "property": "orbital make-up of the electronic states", "method": {"name": "r²SCAN+rVV10, with Löwdin's projections of the states", "program": "our DFT code", "known_error": "In our tests on 61 crystals, our DFT code and VASP agreed within 0.05 eV on a centre and 1 point on a share nine times in ten, but another choice of orbitals often changes a share by 10 to 60% of itself, and typically moves a centre by 0.1 eV, or by 0.3 for an early metal's d and 0.7 for a metal's p."}, "notes": ["Our DFT code projects the states on free atoms' orbitals, made orthogonal by Löwdin's method, and our own script averages over energy, so counts and shares are approximate.", "A shell's centre is the mean energy of the middle 80% of its filled states, over all its element's atoms, and its marks are the means around their 10% and 90% points. Its count includes its share of the bonds, so a formally empty shell has one too.", "What a shell has below the lowest energy that is counted, as in the 2s bands of N, O and F, is left out, so its count can be short.", "Energies are from the valence-band top, and states are counted down to −12 eV. A shell may have gaps between its marks, so its centre is a mean and needn't be a level. Weight in a distant band can pull a mark far out, and the centre too.", "The shares of the highest filled and the lowest empty state are means over any states that are degenerate with them. Those within 0.3 eV can differ, since a flatter band nearby can outweigh that state.", "The rest of the states lies in shells that aren't named, such as most elements' outer s, or in no orbital, as between the atoms. Most metals' empty p shells aren't projected on, so their neighbours' counts and shares take in part of that weight.", "The remaining notes are on the crystal's structure and ground state.", "r²SCAN+rVV10 puts Cu's and Ag's filled d levels too high, so such a compound's gap is typically 0.6 to 1.1 eV too narrow, and can close."], "values": {"filled_shells": {"Ag 4d": {"electrons_per_atom": 9.8, "centre_eV": -1.96, "lower_mark_eV": -3.6, "upper_mark_eV": -0.6}, "C 2p": {"electrons_per_atom": 2.8, "centre_eV": -5.69, "lower_mark_eV": -9.7, "upper_mark_eV": -2.2}, "O 2p": {"electrons_per_atom": 4.5, "centre_eV": -3.92, "lower_mark_eV": -8.4, "upper_mark_eV": -0.4}, "N 2p": {"electrons_per_atom": 3.2, "centre_eV": -4.89, "lower_mark_eV": -9.2, "upper_mark_eV": -0.9}, "H 1s": {"electrons_per_atom": 0.7, "centre_eV": -6.19, "lower_mark_eV": -9.9, "upper_mark_eV": -3.9}}, "shares_within_0.3_eV_of_the_valence_band_top_percent": {"O 2p": 39, "Ag 4d": 24, "N 2p": 19, "C 2p": 2, "H 1s": 1, "the rest": 15}, "shares_within_0.3_eV_of_the_conduction_band_bottom_percent": {"C 2p": 66, "N 2p": 27, "H 1s": 3, "Ag 4d": 1, "the rest": 3}, "shares_of_the_highest_filled_state_percent": {"O 2p": 38, "Ag 4d": 22, "N 2p": 20, "C 2p": 3, "the rest": 16}, "shares_of_the_lowest_empty_state_percent": {"C 2p": 65, "N 2p": 28, "H 1s": 3, "O 2p": 1, "the rest": 3}}, "structure": {"cell": {"a": 4.799, "b": 7.219, "c": 20.662, "beta": 101.38}, "sites": [["Ag", "2e", 0, 0.1889, 0.25], ["C", "4g", 0.1782, 0.2988, 0.9593], ["C", "4g", 0.1965, 0.0951, 0.9484], ["C", "4g", 0.3178, 0.0859, 0.6739], ["C", "4g", 0.3681, 0.0289, 0.9013], ["C", "4g", 0.3985, 0.16, 0.389], ["C", "4g", 0.4251, 0.2154, 0.1529], ["C", "4g", 0.4893, 0.1529, 0.6326], ["O", "4g", 0.011, 0.494, 0.8018], ["N", "2e", 0, 0.5985, 0.25], ["N", "4g", 0.0783, 0.0326, 0.478], ["N", "4g", 0.2816, 0.0952, 0.1835], ["H", "4g", 0.046, 0.3272, 0.9952], ["H", "4g", 0.0944, 0.3693, 0.9126], ["H", "4g", 0.2022, 0.1798, 0.6999], ["H", "4g", 0.2851, 0.2621, 0.4121], ["H", "4g", 0.3921, 0.3535, 0.9776], ["H", "4g", 0.3938, 0.3608, 0.1626], ["H", "4g", 0.4911, 0.3012, 0.8726]], "relaxed_in": "r²SCAN+rVV10", "starting_structure": "a measured one from the Crystallography Open Database"}, "ground_state": {"method": "r²SCAN+rVV10", "program": "our DFT code", "energy_above_hull_meV_per_atom": 332, "magnetic_order": "none"}, "run_times": {"this_property": ["Our DFT code, r²SCAN+rVV10 single point with density of states (72 atoms, 72 k-points, 288-point k-mesh for the density of states): 4.6 min on 16 vCPUs (Intel Xeon)."]}}